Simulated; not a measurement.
{"formula": "TeO2", "space_group": "P4_12_12", "property": "electric field gradients and quadrupole couplings", "method": {"name": "r²SCAN", "program": "dft", "known_error": "In our tests on 74 crystals, 83 quadrupole couplings of various elements lay typically 10% from the measured ones, and within 25% four times in five, though small ones can be far off."}, "notes": ["The gradients are for atoms at rest. Vzz is the tensor's principal value of largest size. A coupling is the size of eQVzz/h, for the isotope's tabulated quadrupole moment Q (Stone, IAEA, INDC(NDS)-0833, 2021).", "Spin–orbit coupling is left out, which can move the gradients at and beside Te. In our tests it moved some heavy elements' by next to nothing, and Bi's in Bi₂Se₃ by over half.", "The remaining notes are on the crystal's structure and ground state.", "The gap in r²SCAN is typically 20 to 30% too narrow, by our tests."], "values": {"sites": {"Te": {"Vzz_1e21_V_per_m2": -49.6, "asymmetry": 0.42}, "O": {"Vzz_1e21_V_per_m2": 12.9, "asymmetry": 0.44, "Vzz_axis": "towards a neighbouring Te", "isotope": "17O", "quadrupole_coupling_size_MHz": 7.96, "highest_NQR_line_MHz": 2.31}}}, "structure": {"cell": {"a": 4.845, "c": 7.704}, "sites": [["Te", "4a", 0.0299, 0.0299, 0], ["O", "8b", 0.1389, 0.262, 0.184]], "relaxed_in": "r²SCAN", "starting_structure": "a calculated one from the Materials Project"}, "ground_state": {"method": "r²SCAN", "program": "dft", "energy_above_hull_meV_per_atom": 0, "magnetic_order": "none"}, "notes_on_the_results": {"notes": ["By Löwdin's projections, O's p orbital along the axis of Vzz holds 1.44 electrons, and the two across it 1.81 each on average. These counts move charge from anions to cations, so they compare only between sites with like neighbours, and to about 0.03 electron. They can explain a change of tens of percent in a gradient, but no smaller one.", "The remaining notes are on the crystal's structure and ground state.", "The crystal's relaxation began in space group P2_12_12_1 with 12 atoms in the primitive cell, and ended within 0.03 Å of the higher symmetry of space group P4_12_12."]}, "run_times": {"this_property": ["r²SCAN single point with electric field gradients (12 atoms, 216 k-points): 9 s on 4 vCPUs (AMD EPYC).", "r²SCAN single point (12 atoms, 216 k-points): 23 s on 4 vCPUs (Intel Xeon).", "Together these used 2.1 vCPU-minutes."]}}